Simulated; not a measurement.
{"material": "amorphous Al₀.₈Si₀.₂O₀.₉₇N₀.₄₂ on GaN", "family": "amorphous insulators on GaN and silicon carbide", "design": {"channel": "GaN", "host": "Al", "guest": "Si", "share": 0.2, "nitrogen": 0.3}, "what": "one cell of amorphous Al₀.₈Si₀.₂O₀.₉₇N₀.₄₂", "formula": "Al42N22O52Si11", "method": "Quenched from the melt with the learned potential PET-MAD, which also gave the vibrations, and relaxed with its cell in r²SCAN (our DFT code). The gap with vibrations is from one snapshot, so its difference from the gap at rest is noisy. A gap is at Γ. It passes over one filled level for every 20 anions, and up to as many empty ones that are spread over fewer than ten atoms. Our DFT code is version 0.2.0, and VASP is version 6.6.1, in our patched build r10. PET-MAD gives forces in two ways, as the gradient of its energy and by a quicker direct prediction, which needn't agree with it. This cell was quenched with the gradient, and the glasses in the method's own check against measurements with the direct forces. The optical permittivity is from r²SCAN in VASP.", "check_against_measurements": {"summary": "Barriers for holes were compared with 18 photoemission values from three groups, mostly of simple oxides on GaN. A change of insulator within one group's values was 0.63 eV off, against 1.03 eV for predicting no change, but among the metal oxides alone it was hardly better than predicting no change. Barriers for electrons failed the same check (1.6 eV off, no better than no change), and oxynitrides, the interface's own dipole and the other properties are unchecked.", "properties": {"barrier for holes": {"bar": "missed, with an error in a change of 0.63 eV, where 0.5 was allowed and predicting no change gives 1.03", "least_change_taken_as_resolved": "0.65 eV"}}, "failed": {"barrier for electrons": "an error in a change of 1.63 eV, against a bar of 0.50 and 1.60 for predicting no change"}}, "known_limit": "Against 12 measured cases on GaN and SiC, ten of this method's conduction edges were within about 0.8 eV, as often high as low. MgO's was about 3 eV too low, and that of an oxide of Al and Ti 1.5 eV too high. So a change in the barrier for electrons between insulators was no better than predicting none.", "caveats": ["By our own rule, a cell is partly crystallised if its cations' strongest Bragg peak is over half a perfect crystal's. Glassy ones have 0.15 to 0.4 of it, and some lie between.", "The hybrid's gaps of these glasses can miss those of real films by about 2 eV either way. Silica's is 9.9 eV against a measured 8.9 (Afanas'ev and Stesmans, 2000), and MgO's barriers on GaN are 2.3 eV for holes and 0.1 for electrons, against a measured 1.2 and 2.8 (Supardan and colleagues, 2019)."], "quench_ps": 13.8, "partly_crystallised": false, "density_g_cm3": 3.02, "optical_permittivity_zz": 3.127, "gap_ev": {"r2scan": 3.858, "hse06": 4.785, "dielectric_dependent_pbe0": 6.168, "dielectric_dependent_pbe0_with_vibrations": 6.147}, "cations": {"Al": {"anions_around": 4.262, "median_bond_angstrom": 1.828}, "Si": {"anions_around": 4.0, "median_bond_angstrom": 1.694}}, "largest_force_left_ev_angstrom": 0.046, "structure_from_learned_potential": {"lattice_angstrom": [[11.259, 0.0, 0.0], [0.0, 11.259, 0.0], [0.0, 0.0, 11.259]], "sites_fractional": [["Al", 0.9651, 0.2553, 0.0958], ["N", 0.7347, 0.433, 0.3283], ["O", 0.5305, 0.5378, 0.4195], ["Si", 0.8158, 0.758, 0.6271], ["Al", 0.1815, 0.0378, 0.4849], ["Al", 0.1155, 0.3914, 0.7593], ["O", 0.6855, 0.7701, 0.5511], ["Al", 0.4545, 0.3937, 0.9447], ["O", 0.4213, 0.3854, 0.7983], ["O", 0.7457, 0.9705, 0.4017], ["N", 0.2219, 0.2753, 0.7267], ["N", 0.5577, 0.2766, 0.0043], ["Al", 0.2095, 0.7079, 0.7266], ["N", 0.7609, 0.687, 0.9699], ["Al", 0.8429, 0.5556, 0.0266], ["N", 0.5473, 0.9557, 0.6814], ["Al", 0.0646, 0.7618, 0.9312], ["N", 0.0897, 0.3372, 0.4722], ["N", 0.5399, 0.5567, 0.1913], ["O", 0.3015, 0.6225, 0.1771], ["O", 0.3573, 0.4052, 0.5783], ["Al", 0.3757, 0.0886, 0.0274], ["Si", 0.4042, 0.5506, 0.1064], ["O", 0.8625, 0.1017, 0.8147], ["O", 0.5444, 0.0946, 0.4655], ["N", 0.1517, 0.1201, 0.335], ["O", 0.8992, 0.5781, 0.1778], ["O", 0.0036, 0.2617, 0.7453], ["Si", 0.1189, 0.1694, 0.7149], ["Al", 0.5857, 0.6976, 0.2578], ["O", 0.2124, 0.8072, 0.9354], ["O", 0.768, 0.9594, 0.0504], ["Al", 0.6971, 0.0971, 0.492], ["Al", 0.2555, 0.3802, 0.4434], ["Al", 0.8393, 0.2411, 0.7146], ["N", 0.8236, 0.3702, 0.582], ["Al", 0.9826, 0.0457, 0.8945], ["Al", 0.5072, 0.9817, 0.8356], ["O", 0.7081, 0.1259, 0.1711], ["O", 0.6453, 0.0503, 0.889], ["Al", 0.2328, 0.8642, 0.083], ["O", 0.2702, 0.8572, 0.7237], ["N", 0.345, 0.2431, 0.4024], ["Al", 0.058, 0.7574, 0.4671], ["Al", 0.7292, 0.7222, 0.8196], ["Al", 0.8345, 0.5643, 0.3217], ["O", 0.1844, 0.3538, 0.2738], ["O", 0.8113, 0.2977, 0.0805], ["Al", 0.7564, 0.8061, 0.0744], ["N", 0.3266, 0.1941, 0.146], ["Al", 0.6938, 0.8246, 0.4069], ["O", 0.0698, 0.6404, 0.0397], ["Al", 0.4694, 0.5884, 0.7915], ["O", 0.3775, 0.8376, 0.148], ["O", 0.9805, 0.8948, 0.9466], ["N", 0.0841, 0.3593, 0.0506], ["N", 0.7676, 0.2033, 0.3836], ["Si", 0.3632, 0.3091, 0.6901], ["O", 0.2483, 0.0021, 0.0176], ["Al", 0.5025, 0.2444, 0.423], ["O", 0.929, 0.5544, 0.4401], ["Al", 0.4304, 0.5518, 0.5457], ["O", 0.6081, 0.3225, 0.5095], ["O", 0.9175, 0.7786, 0.5308], ["O", 0.0364, 0.4912, 0.6665], ["Al", 0.6157, 0.6129, 0.0312], ["Al", 0.403, 0.8768, 0.3048], ["O", 0.3092, 0.7827, 0.3823], ["Al", 0.9743, 0.4365, 0.5293], ["Al", 0.2495, 0.6461, 0.3254], ["O", 0.546, 0.8238, 0.3449], ["O", 0.4647, 0.8549, 0.9226], ["Si", 0.0823, 0.2678, 0.3399], ["O", 0.3599, 0.0192, 0.3009], ["N", 0.7895, 0.8537, 0.7415], ["O", 0.1225, 0.0609, 0.8192], ["O", 0.1682, 0.4884, 0.8707], ["N", 0.5186, 0.0148, 0.0819], ["O", 0.9803, 0.1044, 0.0402], ["N", 0.4738, 0.5676, 0.9613], ["O", 0.4344, 0.1928, 0.6516], ["O", 0.1745, 0.7263, 0.5685], ["O", 0.5603, 0.5198, 0.6692], ["Si", 0.58, 0.4608, 0.309], ["Al", 0.3078, 0.8166, 0.5495], ["N", 0.3619, 0.4093, 0.0828], ["Si", 0.0694, 0.4885, 0.9753], ["Al", 0.2534, 0.9532, 0.8556], ["Al", 0.7417, 0.0099, 0.7555], ["O", 0.968, 0.2563, 0.2533], ["O", 0.0999, 0.0972, 0.5962], ["O", 0.3227, 0.9782, 0.5322], ["Si", 0.6579, 0.0574, 0.044], ["Al", 0.4533, 0.0539, 0.5898], ["O", 0.7318, 0.6948, 0.3227], ["O", 0.0587, 0.6999, 0.7881], ["O", 0.0994, 0.9107, 0.4314], ["O", 0.7413, 0.3447, 0.802], ["O", 0.7518, 0.1196, 0.6349], ["O", 0.7039, 0.4809, 0.023], ["O", 0.0919, 0.6822, 0.3251], ["O", 0.5763, 0.7132, 0.7803], ["Si", 0.495, 0.8666, 0.0613], ["Al", 0.9549, 0.9446, 0.1024], ["Al", 0.7058, 0.3368, 0.9624], ["O", 0.9331, 0.0099, 0.2495], ["N", 0.9361, 0.5006, 0.9086], ["Al", 0.0801, 0.974, 0.2892], ["N", 0.6002, 0.7714, 0.1121], ["Al", 0.7137, 0.4676, 0.6806], ["O", 0.3316, 0.6107, 0.7243], ["Al", 0.5563, 0.7969, 0.6478], ["Al", 0.9534, 0.5797, 0.7678], ["Al", 0.0152, 0.7076, 0.183], ["Al", 0.8034, 0.0734, 0.2925], ["N", 0.0995, 0.8662, 0.1677], ["N", 0.5538, 0.3131, 0.2723], ["O", 0.4409, 0.7281, 0.5658], ["O", 0.3784, 0.0656, 0.8629], ["O", 0.8877, 0.8025, 0.1548], ["Al", 0.722, 0.2836, 0.2273], ["N", 0.8057, 0.6193, 0.7052], ["Si", 0.7427, 0.3357, 0.4572], ["O", 0.2945, 0.5368, 0.425], ["Al", 0.2261, 0.3327, 0.1251], ["Al", 0.4652, 0.2885, 0.1411], ["Si", 0.3011, 0.149, 0.2935]]}, "structure_after_r2scan": {"lattice_angstrom": [[11.259, 0.193, -0.114], [0.193, 11.148, -0.138], [-0.114, -0.138, 11.316]], "sites_fractional": [["Al", 0.9685, 0.2583, 0.0984], ["N", 0.7348, 0.4327, 0.3318], ["O", 0.5245, 0.5273, 0.4289], ["Si", 0.8146, 0.758, 0.6268], ["Al", 0.1782, 0.042, 0.4832], ["Al", 0.1159, 0.3883, 0.7626], ["O", 0.6829, 0.7683, 0.5502], ["Al", 0.4575, 0.3899, 0.9476], ["O", 0.4214, 0.3827, 0.8024], ["O", 0.7467, 0.9666, 0.3987], ["N", 0.2234, 0.2684, 0.7294], ["N", 0.5671, 0.2699, 0.0095], ["Al", 0.2073, 0.7102, 0.7236], ["N", 0.7612, 0.6882, 0.9645], ["Al", 0.8444, 0.5557, 0.0233], ["N", 0.5424, 0.9534, 0.6797], ["Al", 0.0663, 0.7588, 0.9308], ["N", 0.0942, 0.336, 0.4746], ["N", 0.5398, 0.559, 0.1966], ["O", 0.2991, 0.6213, 0.1795], ["O", 0.3522, 0.404, 0.5844], ["Al", 0.3674, 0.0876, 0.0275], ["Si", 0.4069, 0.5516, 0.1091], ["O", 0.8585, 0.1055, 0.8193], ["O", 0.5477, 0.0936, 0.4647], ["N", 0.1549, 0.1207, 0.3325], ["O", 0.9001, 0.5767, 0.1754], ["O", 0.0039, 0.2607, 0.7489], ["Si", 0.1192, 0.1653, 0.7177], ["Al", 0.5932, 0.7022, 0.2486], ["O", 0.2137, 0.8013, 0.9328], ["O", 0.7639, 0.9663, 0.0442], ["Al", 0.7009, 0.0984, 0.4913], ["Al", 0.2553, 0.3816, 0.447], ["Al", 0.8404, 0.2396, 0.7164], ["N", 0.8277, 0.3686, 0.584], ["Al", 0.9821, 0.0462, 0.895], ["Al", 0.501, 0.9839, 0.832], ["O", 0.7048, 0.1287, 0.1721], ["O", 0.6377, 0.0527, 0.8843], ["Al", 0.2338, 0.8595, 0.0811], ["O", 0.2682, 0.8585, 0.7229], ["N", 0.3481, 0.2434, 0.404], ["Al", 0.0539, 0.7633, 0.4662], ["Al", 0.7294, 0.7244, 0.816], ["Al", 0.838, 0.5601, 0.319], ["O", 0.1851, 0.3585, 0.2773], ["O", 0.813, 0.2978, 0.0829], ["Al", 0.7568, 0.8127, 0.0672], ["N", 0.3274, 0.1954, 0.1487], ["Al", 0.6943, 0.8224, 0.4086], ["O", 0.072, 0.6391, 0.04], ["Al", 0.4688, 0.5877, 0.7934], ["O", 0.3812, 0.8352, 0.145], ["O", 0.9799, 0.8945, 0.9446], ["N", 0.0862, 0.3598, 0.0535], ["N", 0.7724, 0.1999, 0.3843], ["Si", 0.3622, 0.3068, 0.693], ["O", 0.2456, 0.9983, 0.0184], ["Al", 0.5055, 0.2463, 0.4232], ["O", 0.9304, 0.5507, 0.4399], ["Al", 0.4235, 0.5505, 0.5505], ["O", 0.6142, 0.3173, 0.5124], ["O", 0.9133, 0.781, 0.5302], ["O", 0.0388, 0.4889, 0.6686], ["Al", 0.617, 0.6193, 0.0212], ["Al", 0.4006, 0.8715, 0.3048], ["O", 0.3062, 0.7837, 0.3815], ["Al", 0.976, 0.435, 0.5315], ["Al", 0.2472, 0.6456, 0.3271], ["O", 0.5464, 0.8224, 0.3434], ["O", 0.4605, 0.8582, 0.9207], ["Si", 0.0853, 0.2721, 0.3397], ["O", 0.3667, 0.018, 0.2986], ["N", 0.7877, 0.855, 0.7419], ["O", 0.1199, 0.0576, 0.82], ["O", 0.1718, 0.4833, 0.8755], ["N", 0.5158, 0.02, 0.0789], ["O", 0.983, 0.1053, 0.0409], ["N", 0.4721, 0.5675, 0.9635], ["O", 0.4395, 0.1913, 0.6537], ["O", 0.1722, 0.7307, 0.5666], ["O", 0.5597, 0.5145, 0.6751], ["Si", 0.5783, 0.4625, 0.3138], ["Al", 0.3048, 0.8187, 0.5504], ["N", 0.3666, 0.4082, 0.0843], ["Si", 0.0722, 0.4875, 0.9766], ["Al", 0.2524, 0.9502, 0.8571], ["Al", 0.7378, 0.0133, 0.7566], ["O", 0.9698, 0.2655, 0.2541], ["O", 0.0957, 0.0945, 0.5975], ["O", 0.3207, 0.98, 0.5303], ["Si", 0.6499, 0.0698, 0.0392], ["Al", 0.4547, 0.0539, 0.5836], ["O", 0.7356, 0.6937, 0.3205], ["O", 0.0589, 0.6992, 0.786], ["O", 0.0945, 0.9149, 0.4285], ["O", 0.742, 0.3456, 0.8035], ["O", 0.7528, 0.1184, 0.6357], ["O", 0.7048, 0.4842, 0.019], ["O", 0.0881, 0.684, 0.3251], ["O", 0.5756, 0.7128, 0.7802], ["Si", 0.4947, 0.871, 0.0593], ["Al", 0.9531, 0.9471, 0.0988], ["Al", 0.7101, 0.3358, 0.963], ["O", 0.9332, 0.0145, 0.2455], ["N", 0.9394, 0.5006, 0.9058], ["Al", 0.0806, 0.975, 0.2858], ["N", 0.6039, 0.7744, 0.107], ["Al", 0.7143, 0.4657, 0.6815], ["O", 0.3315, 0.6104, 0.7213], ["Al", 0.5539, 0.7932, 0.6465], ["Al", 0.954, 0.58, 0.7675], ["Al", 0.015, 0.7086, 0.1815], ["Al", 0.7983, 0.0674, 0.2906], ["N", 0.1008, 0.8646, 0.1647], ["N", 0.5545, 0.3134, 0.275], ["O", 0.4376, 0.7256, 0.5659], ["O", 0.3703, 0.0679, 0.8652], ["O", 0.8879, 0.806, 0.1491], ["Al", 0.7245, 0.2838, 0.2293], ["N", 0.806, 0.6189, 0.7014], ["Si", 0.746, 0.3339, 0.4588], ["O", 0.2913, 0.5382, 0.4297], ["Al", 0.2292, 0.3374, 0.1296], ["Al", 0.4685, 0.2832, 0.1431], ["Si", 0.304, 0.1486, 0.2944]]}, "run_times": ["r²SCAN and HSE06 on the channel's crystal in our DFT code (4 atoms): 11 s on 16 vCPUs (Intel Xeon).", "melt and quench of the insulator on the channel with PET-MAD, 10 runs (312 atoms): 1,148 to 1,841 s each on 16 vCPUs (AMD EPYC).", "r²SCAN relaxation of the stack in our DFT code, 10 runs (402 atoms): 343 to 545 s each on 16 vCPUs (AMD EPYC, Intel Xeon).", "melt, quench and vibrations of the glass with PET-MAD, on its energy's gradient, 6 runs (127 atoms): 3,241 to 4,919 s each on 4 vCPUs (AMD EPYC, Intel Xeon).", "r²SCAN relaxation of the glass in our DFT code, 6 runs (127 atoms): 77 to 167 s each on 16 vCPUs (AMD EPYC).", "levels of the glass in our DFT code, once with HSE06 and twice with dielectric-dependent PBE0, 6 runs (127 atoms): 122 to 222 s each on 16 vCPUs (AMD EPYC, Intel Xeon)."]}